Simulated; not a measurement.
{"formula": "Zr3Al4C6", "space_group": "R-3m", "property": "plasma frequency and Fermi velocity", "method": {"name": "r²SCAN", "program": "The DFT code and BoltzTraP2 26.3.1", "known_error": "In our tests on 28 metals, its plasma frequencies missed the measured ones by 13% in the median and were mostly too high, most of all in the magnets Fe and FeSn, at 1.7 and 2.6 times the measured."}, "notes": ["BoltzTraP2 interpolated the bands from 1169 irreducible k-points. The sums over the Fermi surface are at 300 K, without spin–orbit coupling. The plasma frequency is Drude's, unscreened. All electrons are taken to have one mean free path λ, which isn't calculated. Correlations that make electrons heavier are left out.", "The remaining notes are on the crystal's structure and ground state.", "A measured crystal that otherwise matches it is reported with a distortion to a lower symmetry, which the calculated one lacks."], "values": {"plasma_frequency_eV": 2.56, "rms_fermi_velocity_1e5_m_per_s": 4.48, "resistivity_times_mean_free_path_1e-16_ohm_m2": 38.2, "lowest_plasma_frequency_eV": 0.85, "highest_plasma_frequency_eV": 3.08, "resistivity_times_mean_free_path_along_best_axis_1e-16_ohm_m2": 26.8, "resistivity_times_mean_free_path_along_worst_axis_1e-16_ohm_m2": 253}, "structure": {"cell": {"a": 3.34, "c": 49.187}, "sites": [["Zr", "3a", 0, 0, 0], ["Zr", "6c", 0, 0, 0.3885], ["Al", "6c", 0, 0, 0.148], ["Al", "6c", 0, 0, 0.2314], ["C", "6c", 0, 0, 0.0837], ["C", "6c", 0, 0, 0.192], ["C", "6c", 0, 0, 0.3055]], "relaxed_in": "r²SCAN", "starting_structure": "a calculated one from the Materials Project"}, "ground_state": {"method": "r²SCAN", "program": "dft", "energy_above_hull_meV_per_atom": 33, "magnetic_order": "none"}, "notes_on_the_results": {"notes": ["The plasma frequency is 3.08 eV in the ab plane and 0.85 along c, with a root mean square of 2.56. On their own k-mesh, these sums have 0.15 states per eV and atom at the Fermi level.", "The resistivity times λ is 26.8 × 10⁻¹⁶ Ω m² in the ab plane and 253 along c, with a harmonic mean of 38.2."]}, "run_times": {"this_property": ["r²SCAN single point with band energies (13 atoms, 361 k-points, bands at 52 k-points): 24 s on 4 vCPUs (AMD EPYC).", "r²SCAN single point with band energies, 6 runs (13 atoms, 361 k-points): from 9 s (bands at 320 k-points) to 28 s (bands at 1,169 k-points) on 16 vCPUs (AMD EPYC), summing to 90 s.", "BoltzTraP2, band interpolation and Boltzmann transport, 4 runs (13 atoms, 6 bands): from 6 s (52 irreducible k-points) to 12 s (1,169 irreducible k-points) on 4 vCPUs (AMD EPYC), summing to 30 s.", "Together these used 28 vCPU-minutes."]}}